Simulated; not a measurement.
{"formula": "MgGaSn", "space_group": "P-1", "property": "optical response and colour of a metal", "method": {"name": "r²SCAN", "program": "dft", "known_error": "In our tests on 21 metals, its reflectance near 633 nm missed the measured one by 4 percentage points in the median, but by 19 to 28 in copper, TiN and AuAl₂, and in an earlier test by 38 in VN."}, "notes": ["The spectrum is that of independent particles, without local fields or spin–orbit coupling. The free electrons' damping isn't calculated, but taken as 0.1 eV. The transitions between bands are smeared by 0.1 eV, and their lifetimes, which would smooth peaks and dips, are left out.", "A reflectance is a flat surface's at normal incidence, and the colour is that of its mirror reflection in daylight. They and ε are means over polarisations. The film is free-standing and has that mean ε, and the sunlight is AM1.5G. The sphere is far smaller than the wavelength, and a value for a range is a mean over photon energy. The dip is the lowest clear local minimum from 390 to 750 nm, and its place is only rough.", "The lowest plasmon is taken as the first energy at which ε₁ rises through zero with an ε₂ under 2, or under 5 if that zero is sharp. The strongest peak of energy loss can lie far higher. Over 8 eV ε₁ often grazes zero, so the plasmon can be many eV wide, and another zero could have counted. Its energy hasn't been tested against measurement.", "The remaining notes are on the crystal's structure and ground state.", "r²SCAN puts grey tin, the reference for Sn, about 0.1 eV per atom too far below white tin, the metal (against the real difference in Mehl et al., arXiv:2010.07168). So a metal's formation energy can be about 0.1 eV too high for each Sn atom, as our fit to measured intermetallics also finds, with a wide scatter. That changes its energy above the hull only where elemental Sn is a competing phase."], "caution": "The crystal's structure or ground state is in some doubt; see the notes after the results.", "values": {"unscreened_plasma_energy_of_free_electrons_eV": 6.06, "least_unscreened_plasma_energy_over_polarisations_eV": 4.9, "polarisation_of_plasmon_and_onset": "in the direction in which the crystal conducts best", "lowest_plasmon_eV": 13.16, "interband_onset_eV": null, "reflectance_percent": {"450 nm": 67, "550 nm": 74, "633 nm": 75, "650 nm": 75}, "permittivity_at_633_nm": {"ε1": -20, "ε2": 25}, "dip_in_reflectance": {"wavelength_nm": 420, "reflectance_percent": 66}, "interband_ε2": {"0.5 eV": 89, "0.75 eV": 73, "1 eV": 63, "1.25 eV": 49, "1.5 eV": 41, "2 eV": 24, "3 eV": 15, "5 eV": 3.4}, "plasmonic_quality_−ε1/ε2_at_633_nm": 0.82, "colour_CIELAB": {"L*": 89, "a*": -1, "b*": 5, "C*": 5}, "sunlight_absorbed_by_an_opaque_piece_percent": 26, "daylight_through_a_10_nm_film_percent": 17, "width_of_hyperbolic_range_eV": 0.0, "absorption_of_a_small_sphere_in_water_um2_per_um3": {"400 to 700 nm": 11, "700 to 1350 nm": 2.4}, "mean_interband_ε2_from_800_to_2500_nm": 62}, "structure": {"cell": {"a": 4.461, "b": 5.478, "c": 5.953, "alpha": 73.27, "beta": 80.01, "gamma": 79.82}, "sites": [["Mg", "2i", 0.1495, 0.1532, 0.1339], ["Ga", "2i", 0.3235, 0.6145, 0.158], ["Sn", "2i", 0.3036, 0.2211, 0.5927]], "relaxed_in": "r²SCAN", "starting_structure": "a calculated one from the Alexandria database"}, "ground_state": {"method": "r²SCAN", "program": "dft", "energy_above_hull_meV_per_atom": 120, "magnetic_order": "none"}, "notes_on_the_results": {"notes": ["The free electrons' plasma energy is 6.06 eV (7.4 at 48° from c, 5.7 at 49° from c and 4.9 at 30° from a). The plasmon is given for light polarised in the direction in which the crystal conducts best. With the transitions between bands, the lowest plasmon lies at 13.16 eV, where that polarisation's ε₁ rises through zero and ε₂, with the free electrons' part, is 0.16.", "For light polarised in the direction in which the crystal conducts best, the ε₂ of the transitions between bands is already over 1 at 0.3 eV, the lowest energy that is looked at, so no onset is given. A clear window, in which it stays under 1 just above the plasmon, is looked for only where the plasmon lies under 5 eV.", "At 633 nm, by axis, ε is −33 + 23i at 26° from c, −22 + 20i at 33° from b and −5.0 + 31i at 21° from a. Depending on the polarisation, the reflectance runs from 64 to 83%, a contrast of 19 points.", "The absorption of a small sphere of it in water has no strong, clear peak between 0.5 and 5 eV, but rises to 65 μm² per μm³ by 5 eV. The sphere's plasmon needs ε₁ near −3.5 and a small ε₂.", "From 1.03 eV to 1.56 eV, ε₁ is negative for one polarisation and positive for another. But to count as hyperbolic it has to be larger in size than ε₂ in both, and no such range is 0.05 eV wide. Within that stretch it comes nearest at 1.40 eV, where ε is −43 + 43i at 50° from c and 5.3 + 43i at 39° from a.", "The remaining notes are on the crystal's structure and ground state.", "The crystal's relaxation moved far from the starting structure.", "Another structure of this formula, one built by analogy with a form of CaGaSn, in space group P6_3/mmc, lies 13 meV per atom below the crystal."]}, "run_times": {"this_property": ["r²SCAN single point with independent-particle optics (6 atoms, 490 k-points, 78 bands, k·p interpolation between the k-points): 59 s on 16 vCPUs (Intel Xeon)."]}}